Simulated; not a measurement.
{"formula": "Sc5CoIn2", "space_group": "Pbam", "property": "Bader charges", "method": {"name": "r²SCAN, with Bader's analysis of the density", "program": "our DFT code", "known_error": "In our tests on over 100 crystals, our DFT code's and VASP's mean charges of an element differed by 0.01 e in the median, and by about 0.3 e at most, in perchlorates, where our DFT code's match a calculation with all the electrons."}, "notes": ["Sites are numbered by element in the order of the structure's list, and are given only where an element's atoms differ by 0.05 e or more.", "A Bader charge is not an oxidation state: in a salt it's usually smaller, and in an alloy it also counts how the atoms share the space.", "Our own script averages the atoms' charges, and gives any maximum of the density on a bond between two like atoms of a non-metal or metalloid to those atoms.", "Electrons between the atoms, as in an electride, count as an atom's unless the density has a maximum there.", "The remaining notes are on the crystal's structure and ground state.", "r²SCAN puts the magnetic metals Cr, Fe and Co too low in energy beside many of their compounds, so one that has been made can seem unstable, most of all where that element is among its competing phases.", "r²SCAN can give a metal moments that are too large, or that the real one lacks, and can choose the wrong order."], "caution": "The crystal's structure or ground state is in some doubt; see the notes after the results.", "structure": {"cell": {"a": 6.208, "b": 11.87, "c": 4.664}, "sites": [["Sc", "2a", 0, 0, 0], ["Sc", "4g", 0.1015, 0.2798, 0], ["Sc", "4h", 0.1704, 0.5946, 0.5], ["Co", "2c", 0, 0.5, 0], ["In", "4h", 0.143, 0.8517, 0.5]], "relaxed_in": "r²SCAN", "starting_structure": "a calculated one from the Alexandria database"}, "values": {"mean_charges_e": {"Sc": 1.3, "Co": -2.33, "In": -2.09}, "charges_of_unlike_sites_e": {"Sc1": 1.36, "Sc2": 1.26, "Sc3": 1.31}, "mean_basin_volumes_Å3": {"Sc": 13.8, "Co": 31.1, "In": 36.0}}, "ground_state": {"method": "r²SCAN", "program": "our DFT code", "energy_above_hull_meV_per_atom": 69, "magnetic_order": "antiferromagnetic", "kind_of_order_is_decided_in_this_method": false}, "notes_on_the_results": {"notes": ["The remaining notes are on the crystal's structure and ground state.", "The magnetic order is undecided, since the lowest states are too close to rank with confidence."]}, "run_times": {"this_property": ["Our DFT code, r²SCAN single point with Bader charges (16 atoms, 252 k-points, spin-polarised): 2.7 min on 16 vCPUs (Intel Xeon)."]}}